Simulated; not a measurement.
{"formula": "Ti8AuSn2", "space_group": "C2/m", "property": "Bader charges", "method": {"name": "r²SCAN, with Bader's analysis of the density", "program": "our DFT code", "known_error": "In our tests on over 100 crystals, our DFT code's and VASP's mean charges of an element differed by 0.01 e in the median, and by about 0.3 e at most, in perchlorates, where our DFT code's match a calculation with all the electrons."}, "notes": ["Sites are numbered by element in the order of the structure's list, and are given only where an element's atoms differ by 0.05 e or more.", "A Bader charge is not an oxidation state: in a salt it's usually smaller, and in an alloy it also counts how the atoms share the space.", "Our own script averages the atoms' charges, and gives any maximum of the density on a bond between two like atoms of a non-metal or metalloid to those atoms.", "Electrons between the atoms, as in an electride, count as an atom's unless the density has a maximum there.", "The values leave out spin–orbit coupling.", "The remaining notes are on the crystal's structure and ground state.", "r²SCAN can give a metal moments that are too large, or that the real one lacks, and can choose the wrong order."], "values": {"mean_charges_e": {"Ti": 0.59, "Au": -1.8, "Sn": -1.47}, "charges_of_unlike_sites_e": {"Ti1": 0.63, "Ti2": 0.5, "Ti3": 0.58, "Ti4": 0.66}, "mean_basin_volumes_Å3": {"Ti": 14.5, "Au": 26.0, "Sn": 27.6}}, "structure": {"cell": {"a": 15.693, "b": 4.658, "c": 5.402, "beta": 92.14}, "sites": [["Ti", "4i", 0.0864, 0, 0.5494], ["Ti", "4i", 0.1707, 0, 0.1167], ["Ti", "4i", 0.2669, 0, 0.6599], ["Ti", "4i", 0.4544, 0, 0.7191], ["Au", "2a", 0, 0, 0], ["Sn", "4i", 0.3525, 0, 0.1936]], "relaxed_in": "r²SCAN", "starting_structure": "a calculated one from the Alexandria database"}, "ground_state": {"method": "r²SCAN", "program": "our DFT code", "energy_above_hull_meV_per_atom": 66, "magnetic_order": "antiferromagnetic"}, "run_times": {"this_property": ["Our DFT code, r²SCAN single point with Bader charges (11 atoms, 480 k-points, spin-polarised): 1.8 min on 16 vCPUs (AMD EPYC)."]}}